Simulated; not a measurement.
{"material": "amorphous As₈Te₈₄Se₈", "family": "selector and phase-change alloys", "design": {"base": "Te", "second": "Se", "second_percent": 8, "third": "As", "third_percent": 8, "fourth": null, "fourth_percent": 0}, "nominal_atomic_percent": {"As": 8.0, "Se": 8.0, "Te": 84.0}, "method": "One cell of this glass. A learned potential (a NEP) made a melt of about 100 atoms at 1400 K. The DFT code then cooled it on r²SCAN+rVV10's own forces, from 1200 to 300 K at 14 K/ps under 0.3 GPa, at Γ, with large-core PAW datasets, a cutoff of 300 eV, a smearing of 0.15 eV, steps of 10 fs and a loose convergence of the electrons. It then relaxed the atoms and the volume at 0 K, with its usual datasets. One cell's values scatter about the glass's. The load was chosen to bring six trial glasses near their measured densities when a learned potential cooled them. So fast a quench leaves more disorder than a real glass has, and the composition may really crystallise or unmix. The DFT code calculated the cells in r²SCAN+rVV10 at Γ, without spin. A cell counts as relaxed if no force is over 0.15 eV/Å. A learned potential proposes how the ions follow a strain or a field, and directions in which it slides are pinned. That can leave one cell's modulus a fifth too high. The moduli are Voigt's averages, an upper bound. Neighbours are counted within 0.4 Å of the sum of their covalent radii but not across four-membered rings, and their means are over the atoms. The mean bond length averages each kind of bond's median. The formation energy is from the elements' crystals, in the same build and at the same cutoff but on their own k-meshes, with no correction. The electrons' responses are plain r²SCAN's. ε∞ and the Born charges are by perturbation theory, on a shifted 2×2×2 mesh. The spectrum is the DFT code's, of independent electrons on a 2×2×2 mesh, with the empty bands raised by HSE06's shift. Tauc's line is fitted where α is 100,000 to 400,000 per cm. The index is at 1550 nm, from that spectrum alone. The index leaves out the defects' absorption, below the Tauc gap or under 0.25 eV in r²SCAN. From that cut up to the foot of the range of Tauc's fit, or to 0.2 eV above the cut if that is higher, ε₂ is capped by a curve of Tauc's form, (1 − cut/E)², which is scaled to meet the spectrum there, so that ε₂ falls to zero with no step. That shape is a choice. The cut, and the share of ε₂ that the cap keeps, are the whole glass's. A nearly gapless cell's index can be a fifth from the others'. The gap between a cell's HSE06 levels is left out where its gap at Γ in r²SCAN+rVV10 is under 0.25 eV, as such a cell may have a lower state with spin.", "check_against_measurements": "None of these values has been checked against measurements.", "atoms_in_the_cell": {"As": 8, "Se": 8, "Te": 84}, "density_g_per_cm3": 5.603, "youngs_modulus_gpa": null, "mean_coordination": 2.28, "mean_bond_length_angstrom": 2.757, "formation_energy_ev_per_atom": 0.111, "refractive_index": 5.063, "tauc_gap_ev": 0.515, "bulk_modulus_gpa": null, "shear_modulus_gpa": null, "hse06_gap_between_levels_at_gamma_ev": null, "failures": ["It gave no response to a field. Its gap in r²SCAN is under 0.25 eV, at Γ or on a 2×2×2 mesh, which is too narrow for a response to a field."], "structure_relaxed_by_dft": {"cubic_cell_side_angstrom": 15.242, "positions_angstrom": {"As": [[12.262, 7.385, 0.648], [12.472, 2.618, 12.366], [13.37, 12.578, 11.793], [5.757, 12.805, 2.204], [2.987, 13.631, 14.47], [1.088, 0.017, 1.583], [10.665, 9.801, 12.25], [5.084, 11.002, 7.994]], "Se": [[12.037, 10.083, 10.269], [0.518, 4.94, 8.972], [10.422, 1.536, 9.582], [11.869, 7.056, 3.049], [6.658, 12.507, 4.35], [14.14, 5.932, 0.164], [12.265, 10.103, 3.684], [7.728, 12.905, 0.737]], "Te": [[8.654, 0.667, 2.546], [9.165, 0.115, 13.05], [8.044, 9.637, 10.344], [5.942, 0.908, 14.225], [0.438, 7.868, 14.64], [13.46, 4.29, 5.197], [3.373, 1.882, 10.133], [7.595, 7.689, 6.367], [1.2, 9.847, 5.153], [1.642, 8.851, 9.214], [5.527, 6.472, 11.758], [9.434, 0.621, 7.35], [6.541, 2.225, 11.858], [3.42, 8.47, 1.817], [13.634, 10.649, 7.37], [14.386, 1.327, 2.86], [2.727, 3.273, 4.457], [8.898, 11.788, 12.125], [0.698, 12.036, 11.486], [0.09, 12.875, 2.196], [15.161, 14.635, 5.776], [11.984, 7.591, 9.267], [0.628, 1.661, 7.248], [9.406, 9.717, 5.764], [9.24, 11.868, 7.339], [5.247, 4.458, 1.427], [0.588, 3.726, 2.689], [11.099, 13.989, 14.645], [6.967, 8.617, 12.761], [13.217, 14.103, 9.296], [10.735, 6.574, 12.529], [11.308, 2.962, 4.118], [1.677, 14.507, 12.329], [12.699, 10.733, 13.839], [6.226, 14.275, 8.732], [6.962, 6.895, 9.118], [13.488, 1.698, 8.711], [8.913, 14.033, 4.602], [13.101, 2.439, 14.938], [9.72, 4.408, 7.021], [5.272, 0.23, 2.208], [1.447, 6.726, 10.835], [12.981, 5.115, 11.777], [8.817, 4.711, 9.66], [5.673, 5.952, 3.677], [9.849, 14.291, 10.57], [12.336, 4.709, 7.843], [12.669, 13.735, 2.374], [2.832, 15.159, 3.532], [2.816, 5.947, 5.322], [7.426, 2.938, 3.681], [3.65, 15.181, 8.09], [4.123, 8.55, 7.872], [5.657, 13.345, 11.244], [4.22, 4.022, 8.598], [0.455, 7.791, 3.474], [4.12, 11.16, 10.442], [9.905, 5.495, 3.217], [13.493, 14.669, 13.465], [0.294, 13.098, 8.15], [9.471, 11.5, 1.965], [3.767, 10.513, 4.231], [7.568, 7.484, 1.781], [14.28, 8.816, 12.452], [6.613, 3.018, 7.718], [10.231, 5.658, 15.154], [11.576, 0.298, 5.68], [15.074, 2.537, 11.5], [12.117, 8.385, 6.598], [1.637, 11.568, 0.0], [12.799, 12.312, 4.982], [9.407, 9.265, 0.407], [3.339, 12.303, 6.446], [5.698, 1.596, 5.453], [9.925, 2.895, 14.078], [5.812, 9.538, 0.972], [0.394, 6.295, 6.871], [3.194, 1.775, 14.469], [4.227, 11.37, 13.832], [7.681, 4.491, 12.873], [0.512, 3.266, 14.174], [3.503, 6.157, 15.213], [14.063, 9.474, 1.853], [3.417, 4.035, 12.916]]}}, "notes_on_the_results": {"why_null": "Values of hse06_gap_between_levels_at_gamma_ev that aren't known to be sound are left out. Values of youngs_modulus_gpa, bulk_modulus_gpa and shear_modulus_gpa that aren't known to be sound are left out."}, "run_times": ["melt and quench on a learned NEP in LAMMPS, and an anneal on PET-MAD-S 1.6, of which only 4 hot melts are used here, 6 runs (100 atoms): 838 to 1,147 s each on 4 vCPUs (AMD EPYC).", "r²SCAN+rVV10 dynamics in the DFT code, for one of a quench's four stages, 16 runs (100 atoms): 171 to 291 s each on one H100.", "r²SCAN+rVV10 relaxation, 4 runs (100 atoms): 254 to 805 s each on 8 vCPUs (Intel Xeon).", "r²SCAN optical spectrum and HSE06 levels in the DFT code, 4 runs (100 atoms): 141 to 553 s each on 16 vCPUs (AMD EPYC, Intel Xeon).", "r²SCAN+rVV10 elastic constants in the DFT code, with the ions' moves proposed by the learned potential PET-MAD-S 1.6, 3 runs (100 atoms): 373 to 447 s each on 16 vCPUs (AMD EPYC).", "r²SCAN response to a field in the DFT code, 3 runs (100 atoms): 24 to 38 s each on one H100.", "r²SCAN+rVV10 force constants in the DFT code, along moves proposed by the learned potential PET-MAD-S 1.6, 2 runs (100 atoms): 202 to 240 s each on 16 vCPUs (AMD EPYC, Intel Xeon).", "elastic constants in the DFT code, with no result: 158 s on 16 vCPUs (Intel Xeon).", "r²SCAN+rVV10 force constants in the DFT code, with no result: 148 s on 16 vCPUs (AMD EPYC)."]}